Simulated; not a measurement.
{"formula": "Cs2KNp3S8", "space_group": "R3m", "property": "magnetic ground state among collinear orders", "method": {"name": "r²SCAN+rVV10", "program": "dft", "known_error": "On compounds of Ce, Yb and the actinides in our tests, it told rightly whether a magnet has a net moment or is an antiferromagnet in 29 of 41, and gave moments to 30 of 43 that have no magnetic order."}, "notes": ["The moments are spins alone, and a site's is that within a sphere whose radius is about 0.4 of its atom's shortest bond.", "A label such as S1 counts that element's sites, in the structure's order.", "The values with spin–orbit coupling rest on a further run, with no atom moved and the spins started along c. All the others leave it out. A small change in an actinide's spin doesn't show that the coupling matters little.", "A partly filled 5f shell has several states in r²SCAN, and a calculation can end in one that is up to 0.1 eV per atom above the lowest, with another gap and another ranking of the magnetic orders.", "The moments on neptunium are the spins alone, without the orbital moment, which opposes the spin and is usually as large or larger. The real moments on neptunium, and their order, may be quite different, or they may vanish.", "r²SCAN puts the filled 5f levels of neptunium too high and the empty ones too low, so the real gap may be much wider than r²SCAN's."], "caution": "Some of these results are doubtful; see the notes after them.", "values": {"magnetic_order": "ferromagnetic", "kind_of_order_is_decided_in_this_method": false, "net_moment_μB_per_formula_unit": 8.0, "magnetisation_T": 0.2, "site_moments_μB": {"Np": [2.9, 2.49], "S1": -0.08, "S2": -0.08, "S3": [-0.11, -0.14], "S4": [-0.11, -0.13]}, "with_spin_orbit": {"sizes_of_spin_moments_μB": {"Np": {"from": 2.3, "to": 2.73}}, "net_spin_moment_μB_per_formula_unit": 7.62}, "without_it_on_the_same_k_points": {"sizes_of_spin_moments_μB": {"Np": {"from": 2.49, "to": 2.9}}, "net_spin_moment_μB_per_formula_unit": 8.0}, "list_of_orders_from_another_structure_or_filling": [{"order": "spins opposed in none of the Np–Np pairs at 4.04 Å, none at 4.07 Å and all at 8.47 Å", "energy_meV_per_magnetic_atom": -0.1}, {"order": "parallel spins", "energy_meV_per_magnetic_atom": 0}, {"order": "spins opposed in none of the Np–Np pairs at 4.04 Å, 2/3 at 4.07 Å and 2/3 at 8.47 Å", "energy_meV_per_magnetic_atom": 23}, {"order": "spins opposed in 2/3 of the Np–Np pairs at 4.04 Å, none at 4.07 Å and 1/3 at 8.47 Å", "energy_meV_per_magnetic_atom": 23}]}, "structure": {"cell": {"a": 8.152, "c": 24.34}, "sites": [["Cs", "3a", 0, 0, 0], ["Cs", "3a", 0, 0, 0.3606], ["K", "3a", 0, 0, 0.6266], ["Np", "9b", 0.1662, 0.8338, 0.8328], ["S", "3a", 0, 0, 0.2237], ["S", "3a", 0, 0, 0.7712], ["S", "9b", 0.1509, 0.8491, 0.1106], ["S", "9b", 0.1815, 0.8185, 0.5568]], "relaxed_in": "r²SCAN+rVV10", "starting_structure": "a calculated one from the Alexandria database"}, "ground_state": {"method": "r²SCAN+rVV10", "program": "dft", "energy_above_hull_meV_per_atom": 101}, "notes_on_the_results": {"notes": ["By their coarse meshes of k-points, the list's energies can be several meV off.", "The runs in the list of orders had another structure, spin state or filling of the orbitals than the ground state, so their energies don't measure the coupling of its spins.", "The magnetic order is undecided, since an order that lay near or below parallel spins in rougher runs has no final run on this structure. The values are for the lowest that has one.", "This is the lowest state found from eight collinear starts. The list's distances and energies, per Np, are from rougher runs with fewer k-points, on the structure to which parallel spins first relaxed. With the two compared states relaxed and with the full k-points, the best other state (spins opposed in 2/3 of the pairs at 4.04 Å, 2/3 at 4.07 Å and 2/3 at 8.47 Å) lies 36 meV per Np higher. The list leaves out further states, from +24 up. In the list, the states at −0.1 and 0 are metals.", "Parallel spins gain 50 meV per Np by a distortion that changes the crystal's symmetry, to which an opposed order led. Much of that gain may come from another filling of the f orbitals, and not from the atoms' moves.", "A distortion to a lower symmetry strains the crystal by up to 1.2% and shifts atoms by up to 0.09 Å, which is averaged out in the structure that is given. Before that averaging, 1/3 of Np has 6 S at 2.58 to 2.77 Å and 2/3 has 6 S at 2.63 to 2.79 Å.", "Another order, which lay 0.1 meV per Np below parallel spins in the rougher runs, has no final run on this state's structure. So their lead may be smaller."]}}